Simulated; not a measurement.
{"formula": "Bi2S3", "space_group": "R-3c", "property": "Seebeck coefficient against doping and temperature", "of": {"carriers": "electrons"}, "method": {"name": "Boltzmann equation at a constant relaxation time, on HSE06's bands with spin–orbit coupling, as our own script fitted them to its levels and r²SCAN's", "program": "The DFT code and BoltzTraP2 26.3.1", "known_error": "In our tests on 16 doped crystals with gaps under 1 eV in r²SCAN, it missed 66 measured coefficients by 20 μV/K in the median, and nine in ten by under 70."}, "notes": ["BoltzTraP2 interpolated the bands from 173 k-points that symmetry leaves distinct, and misses further points near the edges by about 1 meV.", "Each mass is that of one parabolic band with as many electrons and the same conductivity or Seebeck coefficient. Those are of the electrons alone, and count the undoped crystal's own among them.", "The values without an axis are for grains of all orientations side by side.", "While one sign of carrier conducts, the coefficient depends on how the relaxation time changes with energy, and not on its length. The second set of values has scattering in proportion to the density of states, which in doped crystals missed measurements by more, nearly always falling short, and sometimes had the wrong sign.", "The highest power factor is sought among the dopings of 10¹⁷ to 10²¹ per cm³ that give the coefficient the carriers' own sign, and leave the Fermi level within 0.5 eV of the gap.", "Doping only moves the Fermi level in the static crystal's bands, which is crude at 10²¹ per cm³. Phonon drag and polarons are left out, and whether the crystal can be so doped or so heated isn't calculated.", "The remaining notes are on the crystal's structure and ground state.", "Without spin–orbit coupling, the gap in r²SCAN+rVV10 of a compound of Pb, Bi or Po can be far wider than the real one, as it is in PbTe and Bi₂Te₃.", "With spin–orbit coupling a gap in r²SCAN+rVV10 is usually too narrow, so it needn't be nearer the real one than the gap without."], "caution": "Some of these results are doubtful; see the notes after them.", "values": {"net_doping_per_cm3": [1e+18, 1e+19, 1e+20, 1e+21], "seebeck_coefficient_microvolt_per_K": {"300 K": [-610, -412, -218, -61], "600 K": [-682, -487, -290, -106], "900 K": [-115, -507, -327, -134]}, "seebeck_coefficient_with_scattering_by_density_of_states_microvolt_per_K": {"300 K": [-585, -388, -204, -36], "600 K": [-633, -462, -265, -72], "900 K": [420, -367, -295, -101]}, "seebeck_coefficient_by_axis_microvolt_per_K": {"a": {"300 K": [-616, -418, -224, -61], "600 K": [-684, -490, -293, -107], "900 K": [-12, -502, -329, -135]}, "c": {"300 K": [-601, -403, -209, -63], "600 K": [-678, -482, -285, -106], "900 K": [-384, -515, -325, -133]}}, "conductivity_over_relaxation_time_1e18_per_ohm_m_s": {"300 K": [0.028, 0.28, 2.7, 27], "600 K": [0.027, 0.27, 2.7, 26], "900 K": [0.061, 0.26, 2.5, 24]}, "conductivity_over_relaxation_time_by_axis_1e18_per_ohm_m_s": {"a": {"300 K": [0.025, 0.25, 2.5, 26], "600 K": [0.025, 0.25, 2.5, 24], "900 K": [0.066, 0.24, 2.4, 23]}, "c": {"300 K": [0.035, 0.34, 3.3, 30], "600 K": [0.031, 0.31, 3.0, 29], "900 K": [0.05, 0.29, 2.9, 27]}}, "undoped_seebeck_coefficient_microvolt_per_K": {"600 K": 378, "900 K": 249}, "undoped_seebeck_coefficient_with_scattering_by_density_of_states_microvolt_per_K": {"600 K": 714, "900 K": 485}, "undoped_seebeck_coefficient_by_axis_microvolt_per_K": {"a": {"600 K": 479, "900 K": 318}, "c": {"600 K": -28, "900 K": -24}}, "undoped_conductivity_over_relaxation_time_1e18_per_ohm_m_s": {"600 K": 0.0027, "900 K": 0.07}, "undoped_conductivity_over_relaxation_time_by_axis_1e18_per_ohm_m_s": {"a": {"600 K": 0.0032, "900 K": 0.083}, "c": {"600 K": 0.0016, "900 K": 0.042}}, "undoped_carriers_of_each_sign_per_cm3": {"600 K": 2.4e+16, "900 K": 6.7e+17}, "fermi_level_above_the_conduction_band_bottom_eV": {"300 K": [-0.12, -0.06, 0.0, 0.15], "600 K": [-0.3, -0.18, -0.05, 0.14], "900 K": [-0.46, -0.31, -0.12, 0.11]}, "conductivity_mass_in_electron_masses": {"300 K": [1.0, 1.0, 1.0, 1.0], "600 K": [1.1, 1.1, 1.1, 1.1], "900 K": [1.1, 1.1, 1.1, 1.2]}, "seebeck_mass_in_electron_masses": {"300 K": [2.5, 2.5, 2.4, 2.1], "600 K": [2.2, 2.2, 2.2, 1.9], "900 K": [2.0, 2.0, 2.0, 1.7]}, "highest_power_factor_over_relaxation_time_1e10_W_per_m_K2_s": {"300 K": 14, "600 K": 33, "900 K": 46}, "doping_at_that_power_factor_per_cm3": {"300 K": 2e+20, "600 K": 5e+20, "900 K": 6e+20}, "seebeck_coefficient_at_that_power_factor_microvolt_per_K": {"300 K": -160, "600 K": -155, "900 K": -172}, "gap_of_these_bands_eV": 0.86}, "structure": {"cell": {"a": 7.13, "c": 18.655}, "sites": [["Bi", "12c", 0, 0, 0.1493], ["S", "18e", 0.2929, 0, 0.25]], "relaxed_in": "r²SCAN+rVV10", "starting_structure": "a calculated one from the Open Quantum Materials Database"}, "ground_state": {"method": "r²SCAN+rVV10", "program": "dft", "energy_above_hull_meV_per_atom": 62, "magnetic_order": "none"}, "notes_on_the_results": {"notes": ["The bands are r²SCAN's, corrected by a fit to HSE06's own levels at 40 k-points. Near the edges the fit misses a point that is left out of it by about 4 meV, on average.", "The bands have a gap of 0.86 eV, against a gap of 0.67 eV in r²SCAN with spin–orbit coupling. HSE06 was made self-consistent on a thin k-mesh, which can widen a narrow gap by about 0.05 eV.", "Within 0.3 eV of their bottom, the conduction bands have minima at a point near k = (0, 0.15, 0.35) (6 valleys) and at Γ (one valley, 0.29 eV higher). Here k is in the reciprocal axes of the conventional cell. Valleys with a barrier of under 15 meV between them count as one.", "The undoped crystal's own electrons and holes change the coefficient by 10 μV/K or more up to 10¹⁹ per cm³ at 900 K, and the second set's often at heavier doping and lower temperature too. Those values hang on the gap, and on giving electrons and holes the same relaxation time.", "The undoped values hang on the gap, and the coefficient above all on the assumption that electrons and holes have the same relaxation time. At 600 K they hold only for a perfect crystal, since a real one's defects can outnumber so few carriers. At 300 K the gap is too wide for the sums to give them.", "The remaining notes are on the crystal's structure and ground state.", "The crystal lies 62 meV per atom above another structure of this formula, a measured one (COD 9003474) in space group Pnma."]}, "run_times": {"this_property": ["r²SCAN single point, 2 runs (10 atoms): 6 s (50 k-points) and 9 s (162 k-points) on 4 vCPUs (AMD EPYC).", "r²SCAN single point with band energies, 4 runs (10 atoms, 50 k-points): from 8 s (bands at 15 k-points) to 13 s (bands at 39 k-points) on 4 vCPUs (AMD EPYC), summing to 41 s.", "r²SCAN+SOC single point with band energies, 5 runs (10 atoms, 50 k-points): from 6 s (bands at 4 k-points) to 41 s (bands at 93 k-points) on 16 vCPUs (Intel Xeon), summing to 1.8 min.", "Gaussian-process model of a hybrid's correction to the bands, 3 runs: 1 s each on 4 vCPUs (AMD EPYC), summing to 3 s.", "HSE06+SOC single point with band energies, 2 runs (10 atoms, 16 k-points, light settings): 4.2 min (bands at 20 k-points) and 4.3 min (bands at 16 k-points) on 16 vCPUs (Intel Xeon).", "BoltzTraP2, band interpolation and Boltzmann transport (10 atoms, 6 bands, 173 irreducible k-points): 3 s on 4 vCPUs (AMD EPYC).", "BoltzTraP2, band interpolation and search for valleys (10 atoms, 6 bands, 173 irreducible k-points): 2 s on 4 vCPUs (AMD EPYC).", "Together these used 2.8 vCPU-hours."]}}